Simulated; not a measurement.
{"formula": "Ti5MoFe4", "space_group": "P4/mmm", "property": "Bader charges", "method": {"name": "r²SCAN, with Bader's analysis of the density", "program": "our DFT code", "known_error": "In our tests on over 100 crystals, our DFT code's and VASP's mean charges of an element differed by 0.01 e in the median, and by about 0.3 e at most, in perchlorates, where our DFT code's match a calculation with all the electrons."}, "notes": ["Sites are numbered by element in the order of the structure's list, and are given only where an element's atoms differ by 0.05 e or more.", "A Bader charge is not an oxidation state: in a salt it's usually smaller, and in an alloy it also counts how the atoms share the space.", "Our own script averages the atoms' charges, and gives any maximum of the density on a bond between two like atoms of a non-metal or metalloid to those atoms.", "Electrons between the atoms, as in an electride, count as an atom's unless the density has a maximum there.", "The remaining notes are on the crystal's structure and ground state.", "r²SCAN puts the magnetic metals Cr, Fe and Co too low in energy beside many of their compounds, so one that has been made can seem unstable, most of all where that element is among its competing phases."], "structure": {"cell": {"a": 2.969, "c": 15.11}, "sites": [["Ti", "1a", 0, 0, 0], ["Ti", "2g", 0, 0, 0.194], ["Ti", "2g", 0, 0, 0.3881], ["Mo", "1d", 0.5, 0.5, 0.5], ["Fe", "2h", 0.5, 0.5, 0.0965], ["Fe", "2h", 0.5, 0.5, 0.2897]], "relaxed_in": "r²SCAN", "starting_structure": "a calculated one from the Alexandria database"}, "values": {"mean_charges_e": {"Ti": 1.26, "Mo": -1.05, "Fe": -1.32}, "charges_of_unlike_sites_e": {"Ti1": 1.31, "Ti2": 1.31, "Ti3": 1.19}, "mean_basin_volumes_Å3": {"Ti": 9.6, "Mo": 19.6, "Fe": 16.4}}, "ground_state": {"method": "r²SCAN", "program": "our DFT code", "energy_above_hull_meV_per_atom": 45, "magnetic_order": "none"}, "run_times": {"this_property": ["Our DFT code, r²SCAN single point with Bader charges (10 atoms, 676 k-points): 32 s on 4 vCPUs (AMD EPYC)."]}}